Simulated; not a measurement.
{"formula": "Ge3SeS2", "space_group": "P2_1/m", "property": "band gap under pressure", "method": {"name": "r²SCAN+rVV10, from cells of slightly less and more volume with the shape and atoms relaxed, at 0 K", "program": "dft", "known_error": "In our tests of r²SCAN on nine mostly stiff crystals without moments, the gap's dE/d ln V was on average 1.0 eV from the measured one and its dE/dP 7 meV per GPa, though a soft crystal's error per GPa can be many times that."}, "notes": ["Its molecules, chains or layers are only weakly bound to one another, so the modulus, and any slope per GPa, is rough."], "caution": "The crystal's structure or ground state is in some doubt; see the notes after the results.", "structure": {"cell": {"a": 5.785, "b": 3.664, "c": 12.435, "beta": 98.87}, "sites": [["Ge", "2e", 0.1215, 0.25, 0.1519], ["Ge", "2e", 0.255, 0.25, 0.4931], ["Ge", "2e", 0.3393, 0.25, 0.8312], ["Se", "2e", 0.5227, 0.25, 0.2841], ["S", "2e", 0.7333, 0.25, 0.9491], ["S", "2e", 0.9478, 0.25, 0.6117]], "relaxed_in": "r²SCAN+rVV10", "starting_structure": "a calculated one from the Alexandria database"}, "values": {"gap_slope_with_pressure_meV_per_GPa": -62.9, "gap_slope_with_log_volume_eV": 1.72, "least_direct_gap_slope_with_log_volume_eV": 2.84, "hydrostatic_bulk_modulus_GPa": 27.3}, "ground_state": {"method": "r²SCAN+rVV10", "program": "dft", "energy_above_hull_meV_per_atom": 64, "band_gap_eV": 0.6, "magnetic_order": "none"}, "notes_on_the_results": {"notes": ["With 2% less and more volume (steps of 0.02 in ln V), and the shape and atoms relaxed, the pressure changes by +0.59 and −0.50 GPa, which is a bulk modulus of 27.3 GPa. Each 1% of volume changes a by 0.43%, b by 0.04% and c by 0.54%, and the angles too.", "The r²SCAN+rVV10 gap changes by −35 meV when squeezed and by +34 meV when stretched, so dE/d ln V is 1.72 eV and dE/dP is −62.9 meV per GPa.", "The least direct gap changes by −57 meV when squeezed and by +56 meV when stretched, so its dE/d ln V is 2.84 eV and its dE/dP is −104.1 meV per GPa.", "The remaining notes are on the crystal's structure and ground state.", "At its size, the gap in r²SCAN+rVV10 is typically 20 to 40% too narrow, by our tests, and can be under half the real one."]}, "run_times": {"this_property": ["r²SCAN+rVV10 relaxation in a fixed cell, 9 runs (12 atoms, 144 k-points): from 10 s (3 steps) to 59 s (5 steps) on 16 vCPUs (AMD EPYC), summing to 3.3 min.", "r²SCAN+rVV10 single point with band energies, 3 runs (12 atoms, 100 k-points): from 7 s (bands at 46 k-points) to 9 s (bands at 64 k-points) on 16 vCPUs (AMD EPYC), summing to 23 s.", "Together these used 59 vCPU-minutes."]}}